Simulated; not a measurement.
{"formula": "Ir2AuGa2", "space_group": "P4/mbm", "property": "electric field gradients and quadrupole couplings", "method": {"name": "r²SCAN", "program": "dft", "known_error": "These runs use's own PAW data, which differ from the ground state's."}, "notes": ["The gradients are for atoms at rest. Vzz is the tensor's principal value of largest size. A coupling is the size of eQVzz/h, for the isotope's tabulated quadrupole moment Q (Stone, IAEA, INDC(NDS)-0833, 2021).", "Spin–orbit coupling is left out, which can move the gradients at and beside Ir and Au. In our tests it moved some heavy elements' by next to nothing, and Bi's in Bi₂Se₃ by over half."], "caution": "Some of these results are doubtful; see the notes after them.", "values": {"sites": {"Ir": {"Vzz_1e21_V_per_m2": -10.8, "asymmetry": 0.79, "isotope": "191Ir", "quadrupole_coupling_size_MHz": 213, "highest_NQR_line_MHz": 117}, "Au": {"Vzz_1e21_V_per_m2": 11.0, "asymmetry": 0.0, "Vzz_axis": "along c (towards a neighbouring Au)", "isotope": "197Au", "quadrupole_coupling_size_MHz": 146, "highest_NQR_line_MHz": 73.1}, "Ga": {"Vzz_1e21_V_per_m2": -7.22, "asymmetry": 0.84, "isotope": "69Ga", "quadrupole_coupling_size_MHz": 29.9, "highest_NQR_line_MHz": 16.6}}}, "structure": {"cell": {"a": 7.229, "c": 2.92}, "sites": [["Ir", "4g", 0.1431, 0.6431, 0], ["Au", "2a", 0, 0, 0], ["Ga", "4h", 0.3453, 0.8453, 0.5]], "relaxed_in": "r²SCAN", "starting_structure": "a calculated one from the Alexandria database"}, "ground_state": {"method": "r²SCAN", "program": "dft", "energy_above_hull_meV_per_atom": 81, "magnetic_order": "none"}, "notes_on_the_results": {"notes": ["By Löwdin's projections in the DFT code, Au's d orbitals hold 9.65 electrons, and dxy + dx²−y² − (dxz + dyz)/2 − dz² is −0.11, with z along the axis of Vzz. These counts move charge from anions to cations, so they compare only between sites with like neighbours, and to about 0.03 electron. A positive imbalance makes Vzz more positive, but uneven p orbitals, which aren't counted, often outweigh it.", "The gradient at Au is less sure than the known error says. Those of linear gold(I) were 11 to 38% too small, and those of square-planar gold(III) up to 1.9 mm/s off, most of all where the measured one is near zero.", "The gradient at Ir is less sure than the known error says.", "At Ir and Ga, a coarser mesh of k-points may change the gradient by up to a quarter, or by 0.04 × 10²¹ V/m² where it is small.", "Where the asymmetry is near 1, Vzz's sign and axis say little."]}, "run_times": {"this_property": ["r²SCAN single point with electric field gradients (10 atoms, 2,432 k-points): 78 s on 4 vCPUs (Intel Xeon).", "r²SCAN single point with electric field gradients on a coarser k-mesh as a check (10 atoms, 1,274 k-points): 28 s on 4 vCPUs (Intel Xeon).", "r²SCAN single point (10 atoms, 550 k-points): 23 s on 4 vCPUs (AMD EPYC).", "Together these used 8.6 vCPU-minutes."]}}